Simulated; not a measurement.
{"material": "ZrSi on AlGaAs₂(001)", "family": "semiconductors under one contact", "design": {"semiconductor": "AlGaAs2", "face": "(001)", "contact": "ZrSi"}, "name": "ZrSi on AlGaAs₂(001)", "semiconductor": "AlGaAs2", "semiconductor_face": "(001)", "contact": "ZrSi", "contact_structure": "FeB type", "contact_space_group": "Pnma", "spin": "none, so any magnetic order is left out", "terminating_element": null, "segregated_element": null, "method": "Periodic cells of alternating semiconductor and contact, each with two interfaces and its own orientation of the contact, which takes the strain. The learned potential PET-MAD chose each cell's endings and arrangement. Our DFT code then relaxed all but the semiconductor's middle in r²SCAN (with that build's own PAW datasets, at 480 eV). That build's own runs of the bulk crystals set its energies and levels against tables of the crystals' lattices, energies of formation and HSE06 band edges. Those tables and the comparison with measurements were made beforehand, with older builds of our DFT code. A barrier joins r²SCAN's Fermi level to the bulk's HSE06 band edges through the electrostatic potential in that middle, with spin–orbit coupling in the valence edge. It and the interface energy are means of the cell's two interfaces. The interface energy is against the bulk semiconductor and the strained contact, whose strain energy is the learned potential's, at the chemical potentials given, which are in the middle of any range that is left free, and against the pure element for any added atoms. That with no reservoir has each cell at the potentials that favour it least, of those that the two crystals allow with the difference between the two mixed elements held as given. A relaxation has settled once its forces are under 0.12 eV/Å and the next step promises under 0.03 eV, or once they are under 0.35 eV/Å and two steps have gained under 0.03 eV.", "check_against_measurements": {"summary": "The calculated electron barriers were compared with 84 published values, for cleanly laid metals and a few silicides on 16 semiconductors, and their difference between two semiconductors under one contact was 0.42 eV off (root mean square), or 0.38 eV without two partly finished cases. Diamond, SiC, GaN and ZnO were then set aside, as their barriers had been 0.6 to 1.2 eV off in separate checks of changing the contact, and on the other eleven it was 0.30 eV off, against 0.58 eV for predicting none, with barriers that were 0.16 eV too low on average, and nearly 0.4 eV on ZnS, ZnTe and CdTe. The difference between two contacts on one III–V crystal was worse than predicting none, and so was that between two nitrides or other such compounds on Si or Ge. On Ge, counting a later comparison, six of the seven contacts that were calculated under 0.35 eV measure 0.49 to 0.60. The ordered alloys, InAs, GaSb, AlSb, AlP, BP, BAs, BeTe, CdSe, the polar faces of CdS, compound contacts on any of these but Si and Ge, hole barriers, interface energies and the effect of changing the face are unchecked.", "properties": {"electron barrier": {"bar": "missed, with an error in a change of 0.42 eV, against a bar of 0.40 and 1.50 for predicting no change, once two partly finished cases are counted", "least_change_taken_as_resolved": "0.45 eV"}}, "failed": {"a barrier's change between two contacts on one III–V crystal": "an error in a change of 0.22 eV, against a bar of 0.40 and 0.17 for predicting no change", "a barrier's change between two nitrides or other such compounds on Si or Ge": "an error in a change of 0.36 eV, against a bar of 0.40 and 0.26 for predicting no change"}}, "notes": ["arsenic's chemical potential is against its layers as r²SCAN relaxed them, which lie much further apart than in grey arsenic", "every interface is clean and at 0 K; the search lets the outer 3 to 4 Å of each crystal mix, which for a reactive metal can take up most or all of the contact, as that may be only 11 Å thick", "the search is short and can miss the lowest arrangement, and the barriers have no image lowering or band bending", "the k-mesh is shifted to leave out the zone's centre, so states at a band's very edge aren't sampled; a negative barrier means that the Fermi level lies in the band, and its size is rough", "VASP supplied the band edges' small steps from the k-mesh to the true extrema, and the spin–orbit shift", "the two mixed elements' chemical potentials differ as the energies of formation of AlAs and GaAs do, or as nearly as the contact allows", "AlGaAs₂ is an ordered crystal, which stands for the alloy with equal parts", "a parent compound's calculated gap is 0.2 to 0.4 eV too narrow, so this crystal's is probably narrower than the real alloy's"], "caution": "Some of these results are doubtful; see the notes after them.", "electron_barrier_eV": 0.77, "hole_barrier_eV": 0.97, "hse06_band_gap_eV": 1.74, "interface_energy_J_per_m2": 0.73, "interface_energy_with_no_reservoir_J_per_m2": 1.9, "values_are": "means over the cells", "cells_without_a_result": 0, "barrier_standard_error_eV": 0.1, "barrier_standard_error_is": "from the 0.14 eV by which such a contact's cells usually scatter", "chemical_potentials_against_the_elements_eV": {"Al": -0.79, "Ga": -0.45, "As": -0.45, "Zr": -0.99, "Si": -0.99}, "cells": [{"contact_face": "(100)", "contact_strains_percent": [1.3, -5.3], "area_angstrom2": 96.7, "formula": "Al24As55Ga24Si30Zr43", "electron_barrier_eV": 0.81, "hole_barrier_eV": 0.93, "interface_energy_J_per_m2": 0.8, "k_mesh": [4, 4, 1], "largest_force_eV_per_angstrom": 0.111, "relaxation_settled": true, "thickest_mixed_layer_angstrom": 1.7, "contact_atoms": 73, "contact_atoms_over_3.6_angstrom_from_the_semiconductors": 50, "structure_from_the_learned_potential": {"lattice_angstrom": [[4.015, 8.029, 0.0], [-8.029, 8.029, 0.0], [-5.298, 1.33, 37.735]], "species": ["Si", "Si", "Si", "Si", "Si", "Si", "Si", "Si", "Si", "Si", "Zr", "Zr", "Zr", "Zr", "Zr", "Zr", "Zr", "Zr", "Zr", "Zr", "As", "As", "As", "As", "As", "Al", "As", "As", "Zr", "Al", "Al", "Al", "Al", "Al", "As", "As", "As", "As", "As", "As", "Ga", "Ga", "Ga", "Ga", "Ga", "Ga", "As", "As", "As", "As", "As", "As", "Al", "Al", "Al", "Al", "Al", "Al", "As", "As", "As", "As", "As", "As", "Ga", "Ga", "Ga", "Ga", "Ga", "Ga", "As", "As", "As", "As", "As", "As", "Al", "Al", "Al", "Al", "Al", "Al", "As", "As", "As", "As", "As", "As", "Ga", "Ga", "Ga", "Ga", "Ga", "Ga", "As", "As", "As", "As", "As", "As", "Al", "Al", "Al", "Al", "Al", "Al", "As", "As", "As", "As", "As", "As", "Ga", "Ga", "Ga", "Zr", "Ga", "Zr", "Ga", "As", "Ga", "As", "As", "As", "As", "As", "Zr", "Zr", "Zr", "Zr", "Zr", "Zr", "Zr", "Zr", "Zr", "Zr", "Si", "Si", "Si", "Si", "Si", "Si", "Si", "Si", "Si", "Si", "Zr", "Zr", "Zr", "Zr", "Zr", "Zr", "Zr", "Zr", "Zr", "Zr", "Si", "Si", "Si", "Si", "Si", "Si", "Si", "Si", "Si", "Si", "Zr", "Zr", "Zr", "Zr", "Zr", "Zr", "Zr", "Zr", "Zr", "Zr"], "cartesian_positions_angstrom": [[-1.49, 7.146, -15.639], [-4.748, 5.547, -15.614], [1.741, 8.779, -15.57], [-3.944, 11.933, -15.546], [0.881, 2.354, -15.497], [0.753, 6.622, -15.051], [0.01, 0.183, -15.036], [-1.652, 11.424, -15.029], [-2.468, 5.037, -15.02], [-4.87, 9.806, -14.989], [-0.472, 9.118, -14.114], [-3.658, 7.543, -14.109], [-2.954, 13.908, -14.001], [1.915, 4.301, -13.887], [-1.327, 2.752, -13.884], [2.369, 7.446, -13.134], [-4.208, 4.41, -13.053], [-0.906, 5.97, -13.031], [-3.196, 10.606, -13.007], [-6.511, 9.079, -12.951], [-5.239, 6.854, -12.146], [-2.001, 8.269, -11.901], [-0.756, 1.25, -11.55], [-5.323, 10.975, -11.436], [1.166, 6.017, -11.399], [-4.412, 13.366, -11.304], [-2.246, 4.16, -11.331], [-2.071, 12.244, -11.123], [0.308, 3.715, -10.641], [-1.981, 6.288, -9.983], [-2.168, 10.012, -10.035], [-5.943, 6.624, -9.738], [-2.044, 2.156, -9.736], [-6.055, 9.303, -9.621], [-4.093, 14.055, -8.757], [0.065, 5.972, -8.62], [-0.128, 9.981, -8.599], [-3.93, 6.1, -8.504], [-3.992, 9.949, -8.418], [-0.023, 2.165, -8.307], [-3.99, 12.098, -7.21], [-4.07, 15.965, -7.173], [-0.023, 12.049, -7.152], [0.023, 7.967, -7.143], [-3.951, 8.007, -6.971], [-0.025, 4.189, -6.926], [-2.018, 12.056, -5.712], [-6.057, 8.014, -5.698], [2.069, 4.045, -5.674], [2.002, 8.022, -5.694], [-2.081, 4.015, -5.647], [-1.933, 8.014, -5.636], [-2.007, 10.037, -4.256], [-6.022, 6.022, -4.256], [-6.022, 10.037, -4.256], [2.007, 6.022, -4.256], [2.007, 10.037, -4.256], [-2.007, 6.022, -4.256], [-0.0, 10.037, -2.844], [-4.015, 6.022, -2.844], [-4.015, 10.037, -2.844], [-4.015, 14.051, -2.844], [0.0, 2.007, -2.844], [0.0, 6.022, -2.844], [0.0, 12.044, -1.422], [-4.015, 8.029, -1.422], [-4.015, 12.044, -1.422], [0.0, 0.0, -1.422], [-0.0, 4.015, -1.422], [-0.0, 8.029, -1.422], [-2.007, 12.044, -0.0], [-6.022, 8.029, -0.0], [2.007, 4.015, -0.0], [2.007, 8.029, -0.0], [-2.007, 4.015, -0.0], [-2.007, 8.029, -0.0], [-2.007, 10.037, 1.411], [-6.022, 6.022, 1.411], [-6.022, 10.037, 1.411], [2.007, 6.022, 1.411], [2.007, 10.037, 1.411], [-2.007, 6.022, 1.411], [-0.0, 10.037, 2.822], [-4.015, 6.022, 2.822], [-4.015, 10.037, 2.822], [-4.015, 14.051, 2.822], [0.0, 2.007, 2.822], [0.0, 6.022, 2.822], [0.0, 12.044, 4.245], [-4.015, 8.029, 4.245], [-4.015, 12.044, 4.245], [0.0, 0.0, 4.245], [-0.0, 4.015, 4.245], [-0.0, 8.029, 4.245], [-2.016, 12.016, 5.617], [-6.033, 8.099, 5.707], [1.996, 3.987, 5.704], [2.014, 8.058, 5.685], [-1.999, 4.006, 5.638], [-1.992, 8.019, 5.73], [-5.938, 6.006, 6.938], [2.082, 6.035, 7.045], [1.944, 10.076, 7.085], [-2.063, 10.088, 7.103], [-1.821, 5.949, 7.098], [-6.178, 10.064, 7.236], [-3.945, 5.64, 8.356], [-3.868, 13.976, 8.408], [-4.071, 9.938, 8.511], [-0.059, 9.995, 8.501], [-0.231, 2.27, 8.647], [0.182, 5.928, 8.68], [-3.244, 7.764, 9.487], [-0.78, 7.983, 9.653], [3.249, 8.251, 9.912], [-5.768, 6.112, 10.318], [0.104, 11.675, 10.266], [2.517, 5.571, 10.385], [-0.741, 4.091, 10.503], [-6.478, 8.527, 10.777], [-3.92, 10.676, 10.839], [1.636, 3.542, 11.901], [-3.764, 6.791, 11.963], [-3.29, 13.038, 12.026], [-1.562, 1.878, 12.064], [-0.678, 8.375, 12.074], [3.713, 7.598, 12.712], [-2.695, 4.297, 12.72], [-1.909, 10.751, 12.872], [0.439, 5.962, 12.892], [-5.148, 9.119, 12.919], [-5.55, 5.952, 13.973], [0.086, 2.762, 14.02], [-2.34, 7.566, 14.032], [-4.81, 12.388, 14.044], [0.889, 9.175, 14.061], [2.047, 6.868, 14.842], [-0.352, 11.694, 14.826], [-1.205, 5.248, 14.842], [-6.831, 8.45, 14.86], [-3.583, 10.078, 14.884], [-3.737, 14.383, 15.506], [-2.13, 3.16, 15.53], [-4.559, 7.962, 15.526], [-1.337, 9.598, 15.531], [1.044, 4.785, 15.535], [-2.56, 12.053, 16.474], [3.051, 8.834, 16.503], [-3.38, 5.625, 16.486], [-5.787, 10.44, 16.483], [-0.168, 7.228, 16.491], [-2.98, 8.841, 17.558], [2.648, 5.635, 17.542], [0.235, 10.456, 17.558], [-6.194, 7.237, 17.55], [-0.574, 4.031, 17.563], [-4.129, 11.175, 18.516], [1.474, 7.952, 18.523], [-0.926, 12.775, 18.522], [0.683, 1.537, 18.526], [-1.742, 6.347, 18.528], [-0.788, 8.468, 19.121], [-3.186, 13.289, 19.124], [-1.588, 2.048, 19.117], [-4.002, 6.862, 19.134], [1.633, 3.66, 19.114], [-1.93, 10.807, 20.112], [3.673, 7.586, 20.087], [-2.766, 4.37, 20.128], [-5.14, 9.207, 20.096], [0.442, 5.973, 20.104], [-2.344, 7.571, 21.17], [-4.751, 12.408, 21.16], [0.866, 9.194, 21.141], [-5.56, 5.962, 21.182], [0.062, 2.773, 21.148]]}, "structure_relaxed_in_r2scan": {"lattice_angstrom": [[4.015, 8.029, 0.0], [-8.029, 8.029, 0.0], [-5.283, 1.384, 37.657]], "species": ["Si", "Si", "Si", "Si", "Si", "Si", "Si", "Si", "Si", "Si", "Zr", "Zr", "Zr", "Zr", "Zr", "Zr", "Zr", "Zr", "Zr", "Zr", "As", "As", "As", "As", "As", "Al", "As", "As", "Zr", "Al", "Al", "Al", "Al", "Al", "As", "As", "As", "As", "As", "As", "Ga", "Ga", "Ga", "Ga", "Ga", "Ga", "As", "As", "As", "As", "As", "As", "Al", "Al", "Al", "Al", "Al", "Al", "As", "As", "As", "As", "As", "As", "Ga", "Ga", "Ga", "Ga", "Ga", "Ga", "As", "As", "As", "As", "As", "As", "Al", "Al", "Al", "Al", "Al", "Al", "As", "As", "As", "As", "As", "As", "Ga", "Ga", "Ga", "Ga", "Ga", "Ga", "As", "As", "As", "As", "As", "As", "Al", "Al", "Al", "Al", "Al", "Al", "As", "As", "As", "As", "As", "As", "Ga", "Ga", "Ga", "Zr", "Ga", "Zr", "Ga", "As", "Ga", "As", "As", "As", "As", "As", "Zr", "Zr", "Zr", "Zr", "Zr", "Zr", "Zr", "Zr", "Zr", "Zr", "Si", "Si", "Si", "Si", "Si", "Si", "Si", "Si", "Si", "Si", "Zr", "Zr", "Zr", "Zr", "Zr", "Zr", "Zr", "Zr", "Zr", "Zr", "Si", "Si", "Si", "Si", "Si", "Si", "Si", "Si", "Si", "Si", "Zr", "Zr", "Zr", "Zr", "Zr", "Zr", "Zr", "Zr", "Zr", "Zr"], "cartesian_positions_angstrom": [[-1.536, 7.146, -15.603], [-4.786, 5.535, -15.616], [1.697, 8.782, -15.56], [-3.993, 11.928, -15.556], [0.846, 2.363, -15.476], [0.709, 6.645, -15.027], [-0.038, 0.204, -15.022], [-1.711, 11.436, -15.014], [-2.522, 5.047, -14.977], [-4.905, 9.804, -14.965], [-0.503, 9.137, -14.096], [-3.724, 7.522, -14.105], [-2.995, 13.916, -14.074], [1.906, 4.296, -13.878], [-1.358, 2.729, -13.869], [2.345, 7.447, -13.124], [-4.264, 4.344, -13.046], [-0.942, 5.948, -12.987], [-3.239, 10.595, -12.988], [-6.507, 9.026, -12.915], [-5.293, 6.741, -12.146], [-2.002, 8.234, -11.887], [-0.747, 1.246, -11.55], [-5.371, 10.934, -11.435], [1.194, 5.975, -11.416], [-4.372, 13.291, -11.329], [-2.309, 4.095, -11.346], [-2.107, 12.135, -11.05], [0.262, 3.72, -10.664], [-1.921, 6.239, -10.008], [-2.166, 9.927, -10.007], [-5.925, 6.739, -9.748], [-2.047, 2.126, -9.729], [-6.035, 9.342, -9.56], [-4.048, 14.072, -8.765], [0.096, 5.961, -8.583], [-0.121, 9.962, -8.57], [-3.903, 6.111, -8.54], [-3.981, 9.97, -8.37], [-0.025, 2.16, -8.29], [-3.968, 12.132, -7.207], [-4.081, 15.955, -7.158], [-0.024, 12.064, -7.17], [0.019, 7.954, -7.126], [-3.947, 7.992, -6.971], [-0.021, 4.184, -6.917], [-2.006, 12.06, -5.704], [-6.056, 8.013, -5.695], [2.078, 4.045, -5.672], [1.997, 8.024, -5.678], [-2.085, 4.013, -5.647], [-1.936, 8.017, -5.627], [-2.007, 10.037, -4.256], [-6.022, 6.022, -4.256], [-6.022, 10.037, -4.256], [2.007, 6.022, -4.256], [2.007, 10.037, -4.256], [-2.007, 6.022, -4.256], [0.0, 10.037, -2.844], [-4.015, 6.022, -2.844], [-4.015, 10.037, -2.844], [-4.015, 14.051, -2.844], [0.0, 2.007, -2.844], [0.0, 6.022, -2.844], [0.0, 12.044, -1.422], [-4.015, 8.029, -1.422], [-4.015, 12.044, -1.422], [0.0, 0.0, -1.422], [0.0, 4.015, -1.422], [0.0, 8.029, -1.422], [-2.007, 12.044, 0.0], [-6.022, 8.029, 0.0], [2.007, 4.015, 0.0], [2.007, 8.029, 0.0], [-2.007, 4.015, 0.0], [-2.007, 8.029, 0.0], [-2.007, 10.037, 1.411], [-6.022, 6.022, 1.411], [-6.022, 10.037, 1.411], [2.007, 6.022, 1.411], [2.007, 10.037, 1.411], [-2.007, 6.022, 1.411], [0.0, 10.037, 2.822], [-4.015, 6.022, 2.822], [-4.015, 10.037, 2.822], [-4.015, 14.051, 2.822], [0.0, 2.007, 2.822], [0.0, 6.022, 2.822], [0.0, 12.044, 4.245], [-4.015, 8.029, 4.245], [-4.015, 12.044, 4.245], [0.0, 0.0, 4.245], [0.0, 4.015, 4.245], [0.0, 8.029, 4.245], [-2.012, 12.011, 5.611], [-6.04, 8.096, 5.691], [2.002, 3.982, 5.699], [2.024, 8.045, 5.685], [-1.998, 3.992, 5.628], [-1.985, 7.982, 5.705], [-5.919, 6.013, 6.94], [2.12, 6.021, 7.06], [1.968, 10.064, 7.098], [-2.034, 10.041, 7.07], [-1.848, 5.927, 7.108], [-6.177, 10.053, 7.242], [-3.965, 5.55, 8.349], [-3.836, 13.788, 8.41], [-4.038, 9.8, 8.457], [-0.049, 9.953, 8.493], [-0.214, 2.305, 8.654], [0.204, 5.859, 8.653], [-3.224, 7.633, 9.455], [-0.756, 7.915, 9.651], [3.094, 8.38, 10.002], [-5.77, 6.016, 10.341], [-0.252, 11.368, 10.475], [2.486, 5.638, 10.352], [-0.76, 4.112, 10.593], [-6.552, 8.47, 10.719], [-3.408, 10.568, 10.646], [1.601, 3.644, 11.89], [-3.813, 6.852, 11.951], [-3.355, 13.166, 12.089], [-1.625, 1.948, 12.024], [-0.732, 8.446, 12.051], [3.695, 7.694, 12.73], [-2.752, 4.379, 12.734], [-1.935, 10.843, 12.85], [0.386, 6.062, 12.893], [-5.191, 9.248, 12.809], [-5.587, 6.032, 13.981], [0.028, 2.829, 14.004], [-2.38, 7.648, 14.038], [-4.862, 12.458, 14.055], [0.84, 9.25, 14.062], [2.013, 6.934, 14.826], [-0.386, 11.754, 14.826], [-1.24, 5.314, 14.814], [-6.84, 8.534, 14.81], [-3.619, 10.136, 14.842], [-3.769, 14.458, 15.518], [-2.166, 3.229, 15.537], [-4.595, 8.045, 15.518], [-1.371, 9.67, 15.539], [0.997, 4.855, 15.543], [-2.596, 12.114, 16.448], [3.023, 8.906, 16.46], [-3.414, 5.697, 16.45], [-5.826, 10.513, 16.445], [-0.199, 7.292, 16.458], [-3.008, 8.899, 17.548], [2.626, 5.693, 17.538], [0.215, 10.508, 17.557], [-6.215, 7.293, 17.545], [-0.606, 4.086, 17.564], [-4.158, 11.226, 18.474], [1.451, 8.004, 18.48], [-0.955, 12.833, 18.475], [0.66, 1.587, 18.48], [-1.771, 6.401, 18.48], [-0.816, 8.528, 19.094], [-3.214, 13.344, 19.107], [-1.609, 2.102, 19.096], [-4.03, 6.918, 19.116], [1.603, 3.713, 19.095], [-1.956, 10.861, 20.045], [3.648, 7.641, 20.039], [-2.796, 4.422, 20.058], [-5.172, 9.26, 20.043], [0.406, 6.025, 20.041], [-2.372, 7.638, 21.128], [-4.785, 12.465, 21.124], [0.84, 9.25, 21.106], [-5.587, 6.016, 21.162], [0.032, 2.823, 21.119]]}}, {"contact_face": "(100)", "contact_strains_percent": [6.8, -0.2], "area_angstrom2": 64.5, "formula": "Al16As37Ga16Si18Zr24", "electron_barrier_eV": 0.72, "hole_barrier_eV": 1.02, "interface_energy_J_per_m2": 0.67, "k_mesh": [6, 2, 1], "largest_force_eV_per_angstrom": 0.098, "relaxation_settled": true, "thickest_mixed_layer_angstrom": 0.0, "contact_atoms": 42, "contact_atoms_over_3.6_angstrom_from_the_semiconductors": 28, "structure_from_the_learned_potential": {"lattice_angstrom": [[4.015, 4.015, 0.0], [-8.029, 8.029, 0.0], [-1.654, -0.359, 37.054]], "species": ["Si", "Si", "Si", "Si", "Si", "Si", "Zr", "Zr", "Zr", "Zr", "Zr", "Zr", "As", "As", "As", "As", "Al", "Al", "Al", "Al", "As", "As", "As", "As", "Ga", "Ga", "Ga", "Ga", "As", "As", "As", "As", "Al", "Al", "Al", "Al", "As", "As", "As", "As", "Ga", "Ga", "Ga", "Ga", "As", "As", "As", "As", "Al", "Al", "Al", "Al", "As", "As", "As", "As", "Ga", "Ga", "Ga", "Ga", "As", "As", "As", "As", "Al", "Al", "Al", "Al", "As", "As", "As", "As", "Ga", "Ga", "Ga", "Ga", "As", "As", "As", "As", "As", "Zr", "Zr", "Zr", "Zr", "Zr", "Zr", "Si", "Si", "Si", "Si", "Si", "Si", "Zr", "Zr", "Zr", "Zr", "Zr", "Zr", "Si", "Si", "Si", "Si", "Si", "Si", "Zr", "Zr", "Zr", "Zr", "Zr", "Zr"], "cartesian_positions_angstrom": [[-6.326, 8.44, -15.3], [-3.603, 5.777, -15.284], [-0.971, 3.122, -15.285], [3.34, 4.675, -14.762], [0.569, 7.378, -14.75], [-2.033, 10.044, -14.687], [-3.968, 8.103, -13.868], [1.339, 2.736, -13.81], [-1.317, 5.427, -13.775], [1.972, 6.035, -12.935], [-3.427, 11.37, -12.765], [-4.57, 4.814, -12.743], [-5.518, 9.081, -11.931], [-2.471, 7.18, -11.846], [-2.252, 4.047, -11.308], [2.31, 4.065, -11.264], [-2.048, 10.009, -10.323], [-2.005, 2.053, -9.86], [2.1, 2.146, -9.804], [-2.092, 5.928, -9.8], [-4.172, 6.034, -8.568], [-3.876, 10.009, -8.548], [0.03, 2.018, -8.506], [-0.021, 6.037, -8.5], [-4.02, 8.018, -7.106], [-3.966, 12.017, -7.108], [-4.059, 4.055, -7.101], [0.007, 4.024, -7.064], [-2.025, 8.02, -5.666], [-6.007, 8.037, -5.665], [2.038, 4.012, -5.684], [-2.028, 4.02, -5.684], [-2.007, 6.022, -4.256], [-2.007, 10.037, -4.256], [2.007, 2.007, -4.256], [2.007, 6.022, -4.256], [-0.0, 6.022, -2.844], [-4.015, 6.022, -2.844], [-4.015, 10.037, -2.844], [0.0, 2.007, -2.844], [0.0, 8.029, -1.422], [-4.015, 8.029, -1.422], [0.0, 0.0, -1.422], [0.0, 4.015, -1.422], [-2.007, 8.029, -0.0], [-6.022, 8.029, -0.0], [2.007, 4.015, -0.0], [-2.007, 4.015, -0.0], [-2.007, 6.022, 1.411], [-2.007, 10.037, 1.411], [2.007, 2.007, 1.411], [2.007, 6.022, 1.411], [-0.0, 6.022, 2.822], [-4.015, 6.022, 2.822], [-4.015, 10.037, 2.822], [0.0, 2.007, 2.822], [0.0, 8.029, 4.245], [-4.015, 8.029, 4.245], [0.0, 0.0, 4.245], [0.0, 4.015, 4.245], [-2.008, 8.053, 5.697], [-6.007, 8.028, 5.661], [1.993, 4.007, 5.661], [-2.006, 3.984, 5.695], [-2.009, 6.017, 7.058], [2.008, 2.002, 7.058], [-1.973, 1.956, 7.106], [-2.045, 10.082, 7.109], [-0.01, 5.966, 8.506], [-4.008, 6.06, 8.507], [0.05, 1.796, 8.51], [-4.067, 10.232, 8.515], [-0.038, 3.848, 9.737], [-3.971, 8.172, 9.74], [-0.015, 8.019, 9.848], [4.008, 4.013, 10.394], [-2.003, 3.371, 11.199], [-2.025, 8.673, 11.21], [-2.006, 5.978, 11.842], [-5.024, 8.562, 11.929], [0.976, 3.49, 11.952], [-2.741, 10.694, 12.84], [-1.269, 1.36, 12.853], [-4.019, 4.026, 12.891], [-3.36, 7.349, 13.82], [-0.691, 4.663, 13.841], [1.997, 1.988, 13.925], [-5.289, 5.453, 14.785], [0.062, 0.058, 14.794], [-2.634, 2.703, 14.794], [-1.038, 7.015, 15.354], [-3.69, 9.672, 15.355], [1.66, 4.341, 15.365], [-2.99, 5.04, 16.285], [-5.664, 7.721, 16.291], [-0.312, 2.372, 16.287], [0.358, 5.718, 17.352], [-2.314, 8.394, 17.35], [3.039, 3.036, 17.346], [-1.689, 3.67, 18.274], [-4.366, 6.342, 18.269], [0.984, 0.986, 18.276], [-1.953, 6.083, 18.846], [-4.628, 8.762, 18.84], [0.728, 3.404, 18.842], [-4.005, 4.033, 19.764], [-6.677, 6.699, 19.779], [-1.326, 1.358, 19.766], [-0.652, 4.699, 20.834], [-3.338, 7.386, 20.819], [2.019, 2.014, 20.831]]}, "structure_relaxed_in_r2scan": {"lattice_angstrom": [[4.015, 4.015, 0.0], [-8.029, 8.029, 0.0], [-1.65, -0.336, 36.935]], "species": ["Si", "Si", "Si", "Si", "Si", "Si", "Zr", "Zr", "Zr", "Zr", "Zr", "Zr", "As", "As", "As", "As", "Al", "Al", "Al", "Al", "As", "As", "As", "As", "Ga", "Ga", "Ga", "Ga", "As", "As", "As", "As", "Al", "Al", "Al", "Al", "As", "As", "As", "As", "Ga", "Ga", "Ga", "Ga", "As", "As", "As", "As", "Al", "Al", "Al", "Al", "As", "As", "As", "As", "Ga", "Ga", "Ga", "Ga", "As", "As", "As", "As", "Al", "Al", "Al", "Al", "As", "As", "As", "As", "Ga", "Ga", "Ga", "Ga", "As", "As", "As", "As", "As", "Zr", "Zr", "Zr", "Zr", "Zr", "Zr", "Si", "Si", "Si", "Si", "Si", "Si", "Zr", "Zr", "Zr", "Zr", "Zr", "Zr", "Si", "Si", "Si", "Si", "Si", "Si", "Zr", "Zr", "Zr", "Zr", "Zr", "Zr"], "cartesian_positions_angstrom": [[-6.344, 8.411, -15.283], [-3.593, 5.762, -15.269], [-0.985, 3.1, -15.27], [3.342, 4.687, -14.761], [0.582, 7.372, -14.73], [-2.012, 10.043, -14.664], [-3.987, 8.094, -13.893], [1.317, 2.706, -13.824], [-1.29, 5.416, -13.772], [1.99, 6.04, -12.919], [-3.4, 11.385, -12.758], [-4.562, 4.826, -12.718], [-5.515, 9.042, -11.917], [-2.459, 7.191, -11.876], [-2.23, 4.059, -11.302], [2.269, 4.026, -11.295], [-2.051, 10.033, -10.271], [-2.011, 2.035, -9.887], [2.102, 2.13, -9.809], [-2.098, 5.954, -9.824], [-4.157, 6.034, -8.542], [-3.888, 10.022, -8.511], [0.022, 2.011, -8.512], [-0.026, 6.036, -8.511], [-4.021, 8.02, -7.086], [-3.977, 12.033, -7.089], [-4.051, 4.042, -7.093], [-0.001, 4.022, -7.08], [-2.02, 8.02, -5.66], [-6.012, 8.038, -5.654], [2.022, 4.014, -5.683], [-2.023, 4.017, -5.681], [-2.007, 6.022, -4.256], [-2.007, 10.037, -4.256], [2.007, 2.007, -4.256], [2.007, 6.022, -4.256], [0.0, 6.022, -2.844], [-4.015, 6.022, -2.844], [-4.015, 10.037, -2.844], [0.0, 2.007, -2.844], [0.0, 8.029, -1.422], [-4.015, 8.029, -1.422], [0.0, 0.0, -1.422], [0.0, 4.015, -1.422], [-2.007, 8.029, 0.0], [-6.022, 8.029, 0.0], [2.007, 4.015, 0.0], [-2.007, 4.015, 0.0], [-2.007, 6.022, 1.411], [-2.007, 10.037, 1.411], [2.007, 2.007, 1.411], [2.007, 6.022, 1.411], [0.0, 6.022, 2.822], [-4.015, 6.022, 2.822], [-4.015, 10.037, 2.822], [0.0, 2.007, 2.822], [0.0, 8.029, 4.245], [-4.015, 8.029, 4.245], [0.0, 0.0, 4.245], [0.0, 4.015, 4.245], [-2.006, 8.049, 5.685], [-6.009, 8.028, 5.654], [1.993, 4.005, 5.652], [-2.01, 3.984, 5.686], [-2.014, 6.018, 7.059], [2.009, 2.001, 7.065], [-1.984, 1.956, 7.106], [-2.039, 10.073, 7.109], [-0.02, 5.957, 8.505], [-4.003, 6.07, 8.514], [0.037, 1.8, 8.502], [-4.057, 10.227, 8.507], [-0.064, 3.851, 9.78], [-3.967, 8.174, 9.795], [-0.019, 8.019, 9.849], [4.03, 4.015, 10.378], [-2.042, 3.309, 11.172], [-2.001, 8.711, 11.181], [-2.037, 5.968, 11.885], [-5.106, 8.515, 11.933], [1.003, 3.548, 11.957], [-2.793, 10.66, 12.844], [-1.268, 1.37, 12.875], [-4.03, 4.028, 12.895], [-3.363, 7.36, 13.839], [-0.663, 4.715, 13.877], [2.003, 2.019, 13.954], [-5.29, 5.461, 14.788], [0.054, 0.053, 14.789], [-2.646, 2.714, 14.803], [-1.044, 7.044, 15.352], [-3.698, 9.682, 15.367], [1.677, 4.362, 15.367], [-2.998, 5.051, 16.246], [-5.686, 7.719, 16.276], [-0.315, 2.363, 16.257], [0.357, 5.735, 17.336], [-2.31, 8.413, 17.353], [3.037, 3.049, 17.345], [-1.677, 3.686, 18.222], [-4.352, 6.369, 18.23], [0.987, 1.005, 18.237], [-1.96, 6.083, 18.779], [-4.64, 8.767, 18.791], [0.717, 3.406, 18.789], [-3.999, 4.043, 19.655], [-6.668, 6.72, 19.686], [-1.33, 1.377, 19.682], [-0.652, 4.728, 20.758], [-3.317, 7.416, 20.746], [2.025, 2.031, 20.769]]}}], "notes_on_the_results": {"notes": ["in cells 1 and 2 the two interfaces together are rich in the semiconductor's anions, as the search could choose among a face's endings and add atoms; a real contact with fewer to draw on could have another barrier", "in 1 of its 2 cells the two crystals have mixed, so the interface isn't abrupt: the barrier there is that of the mixed layer found, and not of the contact's own crystal and face, and the interface energy includes the heat of that reaction, as far as this thin cell and short search let it go", "the search could add or remove atoms at the chemical potentials given, as if from a reservoir, and the interface energy includes what that gained; had the two crystals been their only source, with pure elements left over or the alloy's proportions shifted, the same cells would give 1.90 J/m², or less if those elements reacted in turn", "along (001) this ordered alloy is a stack of pure planes, and the search tried only three of each face's four endings, so which parent compound's layer meets the contact, and a surplus of up to a plane, may come from that limit or from only a slight preference"]}, "run_times": ["structure search with the learned potential PET-MAD, 2 runs (111 to 176 atoms): 787 to 1,033 s each on 16 vCPUs (AMD EPYC).", "r²SCAN relaxation of a contact's cell in our DFT code (176 atoms): 257 s on 32 vCPUs (AMD EPYC).", "r²SCAN single point of a contact's cell in our DFT code (176 atoms): 144 s on 32 vCPUs (AMD EPYC).", "r²SCAN single point of the bulk semiconductor in our DFT code (4 atoms): 3 s on 16 vCPUs (AMD EPYC).", "r²SCAN single points of the bulk references in our DFT code, 4 runs (2 to 8 atoms): 6 to 34 s each on 8 vCPUs (AMD EPYC, Intel Xeon).", "r²SCAN single points of the bulk references in our DFT code, 3 runs (1 to 2 atoms): 4 to 6 s each on 16 vCPUs (AMD EPYC).", "r²SCAN relaxation of a contact's cell in our DFT code (111 atoms): 106 s on 16 vCPUs (AMD EPYC).", "r²SCAN single point of a contact's cell in our DFT code (111 atoms): 79 s on 16 vCPUs (AMD EPYC)."]}